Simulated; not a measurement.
{"formula": "Ba2MgB2S6", "space_group": "C2/m", "property": "electric field gradients and quadrupole couplings", "method": {"name": "r²SCAN", "program": "dft", "known_error": "In our tests on 74 crystals, 83 quadrupole couplings of various elements lay typically 10% from the measured ones, and within 25% four times in five, though small ones can be far off."}, "notes": ["The gradients are for atoms at rest. Vzz is the tensor's principal value of largest size. A coupling is the size of eQVzz/h, for the isotope's tabulated quadrupole moment Q (Stone, IAEA, INDC(NDS)-0833, 2021). A site's number counts its element's sites in the structure's order.", "The remaining notes are on the crystal's structure and ground state.", "The gap in r²SCAN is typically 20 to 30% too narrow, by our tests."], "caution": "Some of these results are doubtful; see the notes after them.", "values": {"sites": {"Ba": {"Vzz_1e21_V_per_m2": 5.95, "asymmetry": 0.14, "isotope": "137Ba", "quadrupole_coupling_size_MHz": 33.9, "highest_NQR_line_MHz": 17.0}, "Mg": {"Vzz_1e21_V_per_m2": 2.02, "asymmetry": 0.26, "isotope": "25Mg", "quadrupole_coupling_size_MHz": 9.73, "highest_NQR_line_MHz": 2.88}, "B": {"Vzz_1e21_V_per_m2": 2.46, "asymmetry": 0.0, "Vzz_axis": "at 89° to its shortest bond (to S)", "isotope": "11B", "quadrupole_coupling_size_MHz": 2.41, "highest_NQR_line_MHz": 1.2}, "S1": {"Vzz_1e21_V_per_m2": -9.38, "asymmetry": 0.94, "isotope": "33S", "quadrupole_coupling_size_MHz": 15.7, "highest_NQR_line_MHz": 8.95}, "S2": {"Vzz_1e21_V_per_m2": 8.74, "asymmetry": 0.96, "isotope": "33S", "quadrupole_coupling_size_MHz": 14.7, "highest_NQR_line_MHz": 8.37}}}, "structure": {"cell": {"a": 11.452, "b": 6.45, "c": 7.671, "beta": 118.28}, "sites": [["Ba", "4i", 0.2078, 0, 0.7048], ["Mg", "2a", 0, 0, 0], ["B", "4i", 0.4462, 0, 0.2342], ["S", "4i", 0.272, 0, 0.1652], ["S", "8j", 0.0383, 0.2572, 0.2775]], "relaxed_in": "r²SCAN", "starting_structure": "a calculated one from the Alexandria database"}, "ground_state": {"method": "r²SCAN", "program": "dft", "energy_above_hull_meV_per_atom": 38, "magnetic_order": "none"}, "notes_on_the_results": {"notes": ["By Löwdin's projections, B's p orbital along the axis of Vzz holds 0.60 electrons, and the two across it 0.83 each on average. These counts move charge from anions to cations, so they compare only between sites with like neighbours, and to about 0.03 electron. In our tests such counts followed large changes of a gradient, but not always those of about 10%.", "Where the asymmetry is near 1, Vzz's sign and axis say little."]}, "run_times": {"this_property": ["r²SCAN single point with electric field gradients (11 atoms, 180 k-points): 14 s on 4 vCPUs (AMD EPYC).", "r²SCAN single point (11 atoms, 180 k-points): 17 s on 4 vCPUs (AMD EPYC).", "Together these used 2.1 vCPU-minutes."]}}